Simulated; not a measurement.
{"formula": "K3Y2NpTe6", "space_group": "C2/m", "property": "band gap", "method": {"name": "HSE06, without phonons or spin–orbit coupling", "program": "dft", "known_error": "We have no test on such magnets, and in our tests on four magnetic dioxides of actinides HSE06 missed the measured gap by 0.3 eV on average."}, "notes": ["The least direct gap is taken within one spin.", "Spin–orbit coupling, which is left out, splits a partly filled f shell, and may change this gap markedly.", "Coordinates of k are in the reciprocal axes of the conventional cell.", "The remaining notes are on the crystal's structure and ground state.", "A partly filled 5f shell has several states in r²SCAN, and a calculation can end in one that is up to 0.1 eV per atom above the lowest, with another gap and another ranking of the magnetic orders.", "The ground state's moments on neptunium are the spins alone, without the orbital moments that spin–orbit coupling brings. The real moments on neptunium, and their order, may be quite different, or they may vanish.", "r²SCAN+rVV10 can choose the wrong magnetic order, or give one to a crystal that really has none."], "caution": "The crystal's structure or ground state is in some doubt; see the notes after the results.", "values": {"band_gap_eV": 1.63, "gap_type": "indirect", "valence_top_at": "Γ", "conduction_bottom_at": "zone-boundary point k = (0, 1, 0)", "least_direct_gap_eV": 2.2, "least_direct_gap_at": "zone-boundary point k = (0.5, 0.5, −0.5)", "band_gap_with_spin_orbit_eV": null}, "structure": {"cell": {"a": 7.815, "b": 13.497, "c": 8.502, "beta": 107.73}, "sites": [["K", "2a", 0, 0, 0], ["K", "4g", 0, 0.3352, 0], ["Y", "4h", 0, 0.1667, 0.5], ["Np", "2d", 0, 0.5, 0.5], ["Te", "4i", 0.2311, 0, 0.7129], ["Te", "8j", 0.2415, 0.3305, 0.7138]], "relaxed_in": "r²SCAN+rVV10", "starting_structure": "a calculated one from the Alexandria database"}, "ground_state": {"method": "r²SCAN+rVV10", "program": "dft", "energy_above_hull_meV_per_atom": 0, "band_gap_eV": 1.04, "band_gap_with_spin_orbit_eV": 0.74, "magnetic_order": "ferromagnetic", "kind_of_order_is_decided_in_this_method": false}, "notes_on_the_results": {"notes": ["Both edges belong to the majority spin.", "HSE06 with spin–orbit coupling isn't set up here for magnets. The change that the coupling makes in r²SCAN+rVV10 would leave a gap of 1.34 eV, but what it does to this partly filled shell there needn't hold in HSE06.", "The remaining notes are on the crystal's structure and ground state.", "The magnetic order is undecided, since the lowest states are too close to rank with confidence.", "The gap depends on the order: in r²SCAN+rVV10 and on the same k-points, another state, with opposed spins and no net moment, has a gap that is 0.20 eV wider.", "A run with spin–orbit coupling can settle in several states, so it was started both afresh and from the saved density of a run without the coupling. The start from the density gives the values with the coupling, since it ended 180 meV per Np atom below the fresh start, which had a gap of 0.51 eV. These starts can't rule out a still lower state. Each run that read the density was on the DFT code, and its time includes a repeat of the run that saved it."]}, "run_times": {"this_property": ["HSE06 single point with band energies (12 atoms, 3×3×3 k-mesh, bands at 5 k-points, spin-polarised): 7.4 min on 16 vCPUs (Intel Xeon).", "HSE06 single point with band energies (12 atoms, 3×3×3 k-mesh, bands at 5 k-points, spin-polarised): 7.0 min on 32 vCPUs (Intel Xeon).", "PBEsol+U single point, 3 runs (12 atoms, 8 k-points, spin-polarised): 18 s to 3.0 min each on 4 vCPUs (Intel Xeon), summing to 3.9 min.", "PBEsol+U search for the lowest filling of the orbitals (12 atoms, 8 k-points, spin-polarised, light settings): 2.4 min on 4 vCPUs (Intel Xeon).", "Together these used 6.1 vCPU-hours."]}}